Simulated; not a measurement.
{"formula": "Mg2Si5N8", "space_group": "Cc", "property": "refractive index and optical absorption", "method": {"name": "r²SCAN by independent particles, moved to HSE06's gap, without excitons, local fields, phonons or spin–orbit coupling", "program": "dft", "known_error": "In our tests on 54 crystals with direct gaps over 1.2 eV, it missed the refractive index measured below the gap by 3% on average, while Abbe numbers were about a quarter too high, and absorption near the edge was often only half the measured."}, "notes": ["The remaining notes are on the crystal's structure and ground state.", "The gap in r²SCAN is typically 20 to 30% too narrow, by our tests."], "structure": {"cell": {"a": 14.105, "b": 5.356, "c": 9.543, "beta": 110.98}, "sites": [["Mg", "4a", 0, 0.2367, 0], ["Mg", "4a", 0.0514, 0.2596, 0.629], ["Si", "4a", 0.0289, 0.225, 0.3183], ["Si", "4a", 0.2193, 0.0046, 0.0172], ["Si", "4a", 0.2253, 0.312, 0.2711], ["Si", "4a", 0.332, 0.1855, 0.8231], ["Si", "4a", 0.3348, 0.4938, 0.5813], ["N", "4a", 0.0937, 0.0456, 0.4749], ["N", "4a", 0.1007, 0.3964, 0.2336], ["N", "4a", 0.2462, 0.0152, 0.355], ["N", "4a", 0.2585, 0.2783, 0.1142], ["N", "4a", 0.2899, 0.2256, 0.632], ["N", "4a", 0.3166, 0.4858, 0.8912], ["N", "4a", 0.4562, 0.0886, 0.8958], ["N", "4a", 0.4629, 0.482, 0.6742]], "relaxed_in": "r²SCAN", "starting_structure": "a calculated one from the Open Quantum Materials Database"}, "values": {"refractive_index_at_long_wavelengths": 1.93, "electronic_permittivity": 3.73, "refractive_index_at_589_nm": 1.96, "refractive_index_at_589_nm_by_polarisation": {"along b": 1.95, "at 36° from c": 1.96, "at 15° from a": 1.97}, "birefringence_at_long_wavelengths": 0.023, "birefringence_at_589_nm": 0.025, "abbe_number": 46, "onset_of_direct_absorption_at_1_per_μm_eV": 5.6, "onset_above_band_gap_eV": 0.92, "onset_of_direct_absorption_at_10_per_μm_eV": 6.39, "direct_absorption_at_589_nm_per_μm": 0, "efficiency_of_an_ideal_solar_cell_0.5_μm_thick_by_direct_absorption_percent": 0.0}, "ground_state": {"method": "r²SCAN", "program": "dft", "energy_above_hull_meV_per_atom": 56, "magnetic_order": "none"}, "notes_on_the_results": {"notes": ["Every transition is moved up by 0.83 eV, which makes the least direct gap 4.77 eV, as in HSE06. The band gap in HSE06 is 4.69 eV, and without phonons nothing is absorbed between the two.", "The transition across r²SCAN's least direct gap, at Γ, is weak: its Kane energy 2|p|²/m is 0.11 eV, as a mean over polarisations. The first transition at that point whose mean Kane energy is 1 eV or more lies 1.10 eV higher.", "Direct absorption that is under 1 per μm, but can still matter in a thick piece, begins at the least direct gap of 4.77 eV.", "Some polarisation reaches 1 per μm at 5.45 eV, and at 5.87 eV all of them do, a spread of 0.42 eV. The first polarisation lies at 46° from c and the last at 13° from a, 78° apart.", "The onsets share the error of HSE06's gap. In our tests on crystals other than halides to which it gave 4 to 6 eV, HSE06 missed 14 measured band gaps by 0.4 eV on average, nearly always too narrow, and 28 edges of absorption by as much, either way."]}, "run_times": {"this_property": ["HSE06 single point with band energies (30 atoms, 20 k-points, bands at 3 k-points): 2.1 min on 16 vCPUs (AMD EPYC).", "r²SCAN single point with independent-particle optics, 2 runs (30 atoms, 60 k-points): 17 s (1 k-point for the optics, 48 empty bands) and 3.3 min (78 empty bands) on 16 vCPUs (AMD EPYC).", "Together these used 91 vCPU-minutes."]}}